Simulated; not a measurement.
{"formula": "Ba2YNbO6", "space_group": "C2/m", "property": "electric field gradients and quadrupole couplings", "method": {"name": "r²SCAN", "program": "dft", "known_error": "In our tests on 74 crystals, 83 quadrupole couplings of various elements lay typically 10% from the measured ones, and within 25% four times in five, though small ones can be far off."}, "notes": ["The gradients are for atoms at rest. Vzz is the tensor's principal value of largest size. A coupling is the size of eQVzz/h, for the isotope's tabulated quadrupole moment Q (Stone, IAEA, INDC(NDS)-0833, 2021). A site's number counts its element's sites in the structure's order.", "The remaining notes are on the crystal's structure and ground state.", "In a wide-gap oxide of Ti, V, Nb, Ta, Mo or W, the gap in r²SCAN is typically 0 to 15% below the measured edge of absorption, by our tests."], "caution": "Some of these results are doubtful; see the notes after them.", "structure": {"cell": {"a": 10.343, "b": 5.973, "c": 5.992, "beta": 125.34}, "sites": [["Ba", "4i", 0.2497, 0, 0.7487], ["Y", "2a", 0, 0, 0], ["Nb", "2d", 0, 0.5, 0.5], ["O", "4i", 0.2646, 0, 0.2274], ["O", "8j", 0.0191, 0.2639, 0.2841]], "relaxed_in": "r²SCAN", "starting_structure": "a calculated one from the Alexandria database"}, "values": {"sites": {"Ba": {"Vzz_1e21_V_per_m2": -2.06, "asymmetry": 0.58, "isotope": "137Ba", "quadrupole_coupling_size_MHz": 11.8, "highest_NQR_line_MHz": 6.2}, "Y": {"Vzz_1e21_V_per_m2": -0.52, "asymmetry": 0.99}, "Nb": {"Vzz_1e21_V_per_m2": 0.31, "asymmetry": 0.65, "Vzz_axis": "along b", "isotope": "93Nb", "quadrupole_coupling_size_MHz": 2.4, "highest_NQR_line_MHz": 0.386}, "O1": {"Vzz_1e21_V_per_m2": -0.9, "asymmetry": 0.52, "isotope": "17O", "quadrupole_coupling_size_MHz": 0.556, "highest_NQR_line_MHz": 0.159}, "O2": {"Vzz_1e21_V_per_m2": -0.95, "asymmetry": 0.11, "isotope": "17O", "quadrupole_coupling_size_MHz": 0.59, "highest_NQR_line_MHz": 0.177}}}, "ground_state": {"method": "r²SCAN", "program": "dft", "energy_above_hull_meV_per_atom": 0, "magnetic_order": "none"}, "notes_on_the_results": {"notes": ["By Löwdin's projections, Nb's d orbitals hold 3.04 electrons, and dxy + dx²−y² − (dxz + dyz)/2 − dz² is 0.00, with z along the axis of Vzz. These counts move charge from anions to cations, so they compare only between sites with like neighbours, and to about 0.03 electron. A positive imbalance makes Vzz more positive, but uneven p orbitals, which aren't counted, often outweigh it.", "Where the asymmetry is near 1, Vzz's sign and axis say little."]}, "run_times": {"this_property": ["r²SCAN single point with electric field gradients (10 atoms, 294 k-points): 16 s on 4 vCPUs (AMD EPYC).", "r²SCAN single point (10 atoms, 294 k-points): 22 s on 4 vCPUs (AMD EPYC).", "Together these used 2.5 vCPU-minutes."]}}